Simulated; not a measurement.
{"series": "Mn adatoms at an A step (with a square microfacet) of metals' close-packed faces", "what_changes": "the substrate's metal", "about": "These values are gathered from the members' own records, and the series may have further members that aren't given here. A pair of members is compared in the methods that have both. The methods disagree on it if two put it in opposite orders, each by more than any stated margin, and it's otherwise too close to tell if one is within that margin. Signs are counted likewise. A percentage is null where the mean size is within the margin. Agreement between methods doesn't show that they're right.", "quantities": [{"quantity": "barrier for hopping along the step's foot, in eV", "methods_and_checks": ["Plane-wave PAW in the DFT code. Sites and paths were searched on a learned potential that was corrected to each member's first method, and were converged in every semilocal one, while any hybrid's values are single points. The steps lie only four to six rows apart, and wider terraces weren't tried. That, the slab's thinness and its k-mesh can each move a small value by a large part of itself. A barrier for hopping is the highest saddle on the lowest route that was found from the adatom's lowest site to a copy of it, less that site's energy. Against 5 measured barriers along steps, r²SCAN+rVV10's median error is 35% (0.27 eV), and against 10 measured Ehrlich–Schwoebel barriers it is 0.15 eV (120% of their mean size), with 0.68 eV the worst. PBEsol's are 39% and 136%, and RPBE's 30% and 98%. Always guessing the median measured value would err by 18% and 0.05 eV (44%), so both miss our marks. It was noticed afterwards that one measured descent probably counts from a trap at the step's brink. Counted so, r²SCAN+rVV10's median error falls to 0.10 eV (85%), which still misses. Real steps have kinks, at which descent can be easier."], "members": [{"member": "Mg(0001)", "note": "Its own record lists a doubt, and the adatom is only metastable on the surface.", "r²SCAN+rVV10": 0.35, "RPBE": 0.326}, {"member": "Al(111)", "note": "Its own record lists a doubt, and the adatom is only metastable on the surface.", "r²SCAN+rVV10": 0.399, "RPBE": 0.42}, {"member": "Ni(111)", "RPBE": 0.249, "r²SCAN+rVV10": 0.234}, {"member": "Cu(111)", "r²SCAN+rVV10": 0.237, "RPBE": 0.24}, {"member": "Zn(0001)", "note": "Its own record lists a doubt, and the adatom is only metastable on the surface.", "r²SCAN+rVV10": 0.117, "RPBE": 0.04}, {"member": "Ru(0001)", "note": "Its own record lists a doubt.", "r²SCAN+rVV10": 0.475, "RPBE": 0.464}, {"member": "Rh(111)", "note": "Its own record lists a doubt.", "r²SCAN+rVV10": 0.414, "RPBE": 0.405}, {"member": "Pd(111)", "note": "Its own record lists a doubt.", "r²SCAN+rVV10": 0.378, "RPBE": 0.383}, {"member": "Ag(111)", "note": "Its own record lists a doubt, and the adatom is only metastable on the surface.", "r²SCAN+rVV10": 0.3, "RPBE": 0.298}, {"member": "Hf(0001)", "note": "Its own record lists a doubt.", "r²SCAN+rVV10": 0.433, "RPBE": 0.424}, {"member": "Re(0001)", "note": "Its own record lists a doubt.", "r²SCAN+rVV10": 0.419, "RPBE": 0.457}, {"member": "Os(0001)", "r²SCAN+rVV10": 0.612, "RPBE": 0.614}, {"member": "Ir(111)", "r²SCAN+rVV10": 0.576, "RPBE": 0.567}, {"member": "Pt(111)", "note": "Its own record lists a doubt.", "r²SCAN+rVV10": 0.548, "RPBE": 0.538}, {"member": "Au(111)", "r²SCAN+rVV10": 0.504, "RPBE": 0.495}], "agreement": {"margin": 0.02, "RPBE against r²SCAN+rVV10": {"on_each_member's_sign": {"agree": 15, "disagree": 0}, "on_each_pair's_order": {"agree": 97, "disagree": 0, "too_close_to_tell": 8}, "mean_difference": -0.00507, "mean_absolute_difference_as_percent_of_the_mean_size": 4.1, "mean_absolute_difference_in_changes_between_members_as_percent_of_their_mean_size": 15.8}}}, {"quantity": "Ehrlich–Schwoebel barrier, by a hop, in eV"}, {"quantity": "Ehrlich–Schwoebel barrier, by exchange, in eV"}, {"quantity": "energy at the step's foot, from the terrace, in eV", "methods_and_checks": ["Plane-wave PAW in the DFT code. Sites and paths were searched on a learned potential that was corrected to each member's first method, and were converged in every semilocal one, while any hybrid's values are single points. The steps lie only four to six rows apart, and wider terraces weren't tried. That, the slab's thinness and its k-mesh can each move a small value by a large part of itself. It is negative where the step's foot binds the adatom more strongly than the terrace does. It wasn't checked against measurements."], "members": [{"member": "Mg(0001)", "note": "Its own record lists a doubt, and the adatom is only metastable on the surface.", "r²SCAN+rVV10": -0.857, "RPBE": -0.777}, {"member": "Al(111)", "note": "Its own record lists a doubt, and the adatom is only metastable on the surface.", "r²SCAN+rVV10": -1.016, "RPBE": -0.898}, {"member": "Ti(0001)", "note": "Its own record lists a doubt, and the adatom is only metastable on the surface.", "RPBE": -0.494}, {"member": "Ni(111)", "RPBE": -0.729}, {"member": "Cu(111)", "r²SCAN+rVV10": -0.637, "RPBE": -0.562}, {"member": "Zn(0001)", "note": "Its own record lists a doubt, and the adatom is only metastable on the surface."}, {"member": "Ru(0001)", "note": "Its own record lists a doubt.", "RPBE": -0.837}, {"member": "Rh(111)", "note": "Its own record lists a doubt.", "r²SCAN+rVV10": -0.951, "RPBE": -0.823}, {"member": "Pd(111)", "note": "Its own record lists a doubt.", "r²SCAN+rVV10": -0.874, "RPBE": -0.76}, {"member": "Ag(111)", "note": "Its own record lists a doubt, and the adatom is only metastable on the surface.", "r²SCAN+rVV10": -0.634, "RPBE": -0.53}, {"member": "Hf(0001)", "note": "Its own record lists a doubt.", "RPBE": -0.552}, {"member": "Re(0001)", "note": "Its own record lists a doubt.", "RPBE": -0.779}, {"member": "Os(0001)"}, {"member": "Ir(111)", "r²SCAN+rVV10": -1.155, "RPBE": -0.977}, {"member": "Pt(111)", "note": "Its own record lists a doubt.", "RPBE": -0.835}, {"member": "Au(111)", "r²SCAN+rVV10": -0.868, "RPBE": -0.713}]}, {"quantity": "adsorption energy at the step's foot, in eV", "methods_and_checks": ["Plane-wave PAW in the DFT code. Sites and paths were searched on a learned potential that was corrected to each member's first method, and were converged in every semilocal one, while any hybrid's values are single points. The steps lie only four to six rows apart, and wider terraces weren't tried. That, the slab's thinness and its k-mesh can each move a small value by a large part of itself. An adsorption energy is from the clean slab and the free atom, and is negative where the atom binds. Against 26 measured adsorption energies of metal atoms, nearly all on metals, r²SCAN+rVV10's median error is 26% (0.53 eV; always guessing the measured median gives 15%), and it binds too strongly in 21. That misses our mark of 10%."], "members": [{"member": "Mg(0001)", "note": "Its own record lists a doubt, and the adatom is only metastable on the surface.", "r²SCAN+rVV10": -2.326, "RPBE": -1.965}, {"member": "Al(111)", "note": "Its own record lists a doubt, and the adatom is only metastable on the surface.", "r²SCAN+rVV10": -3.102, "RPBE": -2.735}, {"member": "Ti(0001)", "note": "Its own record lists a doubt, and the adatom is only metastable on the surface.", "r²SCAN+rVV10": -3.62, "RPBE": -3.198}, {"member": "Ni(111)", "RPBE": -3.583, "r²SCAN+rVV10": -4.202}, {"member": "Cu(111)", "r²SCAN+rVV10": -3.351, "RPBE": -2.607}, {"member": "Zn(0001)", "note": "Its own record lists a doubt, and the adatom is only metastable on the surface.", "r²SCAN+rVV10": -2.685, "RPBE": -2.122}, {"member": "Ru(0001)", "note": "Its own record lists a doubt.", "r²SCAN+rVV10": -4.442, "RPBE": -3.758}, {"member": "Rh(111)", "note": "Its own record lists a doubt.", "r²SCAN+rVV10": -4.685, "RPBE": -3.879}, {"member": "Pd(111)", "note": "Its own record lists a doubt.", "r²SCAN+rVV10": -4.627, "RPBE": -3.829}, {"member": "Ag(111)", "note": "Its own record lists a doubt, and the adatom is only metastable on the surface.", "r²SCAN+rVV10": -2.749, "RPBE": -2.042}, {"member": "Hf(0001)", "note": "Its own record lists a doubt.", "r²SCAN+rVV10": -3.724, "RPBE": -3.167}, {"member": "Re(0001)", "note": "Its own record lists a doubt.", "r²SCAN+rVV10": -4.172, "RPBE": -3.625}, {"member": "Os(0001)", "r²SCAN+rVV10": -4.813, "RPBE": -4.102}, {"member": "Ir(111)", "r²SCAN+rVV10": -5.138, "RPBE": -4.294}, {"member": "Pt(111)", "note": "Its own record lists a doubt.", "r²SCAN+rVV10": -5.145, "RPBE": -4.276}, {"member": "Au(111)", "r²SCAN+rVV10": -3.748, "RPBE": -2.95}], "agreement": {"margin": 0.02, "all methods": {"on_each_member's_sign": {"agree": 16, "disagree": 0}, "on_each_pair's_order": {"agree": 113, "disagree": 6, "too_close_to_tell": 1}}, "RPBE against r²SCAN+rVV10": {"on_each_member's_sign": {"agree": 16, "disagree": 0}, "on_each_pair's_order": {"agree": 113, "disagree": 6, "too_close_to_tell": 1}, "mean_difference": 0.65, "mean_absolute_difference_as_percent_of_the_mean_size": 16.6, "mean_absolute_difference_in_changes_between_members_as_percent_of_their_mean_size": 18.4}}}]}